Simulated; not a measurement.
{"formula": "CoNb2O6", "space_group": "Pbcn", "property": "the electronic and static permittivities, Born charges and optical vibrations at Γ", "method": {"name": "the dielectric response, starting from the crystal as relaxed in PBE", "program": "our DFT code", "run_in": "PBE", "as_run": ["Our DFT code calculated the response to a field and the vibrations at Γ by perturbation theory in PBE, for the relaxed crystal, in its magnetic order."], "by_quantity": ["birefringence: PBE, of the electrons alone, at long wavelengths; in size", "refractive index: PBE, of the electrons alone, at long wavelengths"], "in_general": "Perturbation theory gives the electronic permittivity and, except in most magnets, the Born charges. Where it can't take the ground state's functional, another stands in. Harmonic vibrations give the ions' part. Against measurements, r²SCAN's electronic permittivity was typically 5% off (HSE06's 2%), at worst 31% high or 66% low, and the top frequency 3%. Across 120 crystals, r²SCAN's static permittivity was typically 4% off below 20, and 21% above. Our DFT code gives the electrons' response and force constants. A repeat uses VASP. Our own scripts take slopes where runs give only forces or Berry phases, impose symmetry and sum rules, find the modes, and apply Gonze and Lee's formulas.", "caveats": ["In our tests r²SCAN's ε∞ was 7% above measurement in GaAs, but 29% in Cu₂O, whose band edge has d states."]}, "notes": ["Our DFT code calculated the response to a field and the vibrations at Γ by perturbation theory in PBE, for the relaxed crystal, in its magnetic order."], "caution": "Some of these results are doubtful; see the notes after them.", "structure": {"cell": {"a": 14.206, "b": 5.777, "c": 5.058}, "sites": [["Co", "4c", 0, 0.1505, 0.25], ["Nb", "8d", 0.1596, 0.3201, 0.7457], ["O", "8d", 0.0781, 0.1209, 0.9096], ["O", "8d", 0.0954, 0.3915, 0.421], ["O", "8d", 0.2447, 0.3753, 0.0765]], "relaxed_in": "PBE", "starting_structure": "a measured one from the Crystallography Open Database"}, "values": {"electronic_permittivity": 7.74, "static_permittivity": 31.2, "refractive_index": 2.782, "birefringence": 0.303, "lowest_optical_vibration_at_Γ_in_cm⁻¹": 67, "highest_vibration_at_Γ_without_the_longitudinal_shift_in_cm⁻¹": 798, "highest_vibration_at_Γ_with_the_longitudinal_shift_in_cm⁻¹": 798}, "notes_on_the_results": {"notes": ["Electronic permittivity ε∞, with the ions held: 7.46 along a, 7.03 along b and 8.72 along c, with a mean of 7.74. Well below the gap and above the vibrations, the mean gives a refractive index of 2.782, and the birefringence is 0.303. In PBE, whose gaps are usually too narrow, the least direct gap is only 0.37 eV, so the index and the figures that follow from it may be too large. In our tests r²SCAN's ε∞ was 7% above measurement in GaAs, but 29% in Cu₂O, whose band edge has d states.", "Born charges in e, as means over directions: Co +2.51 (principal values +2.20, +2.23 and +3.08), Nb +6.51 (principal values +5.67, +6.42 and +7.44), O1 −2.20 (principal values −4.26, −1.33 and −1.02), O2 −2.63 (principal values −4.24, −2.61 and −1.04), O3 −2.93 (principal values −5.19, −2.58 and −1.01).", "Static permittivity, with the ions free and the cell held: 25.5 along a, 26.9 along b and 41.3 along c, with a mean of 31.2. Of the 23.5 that the ions add to the mean, 7.63 comes from the vibration at 210 cm⁻¹ (kinetic energy 77% O and 16% Nb), 3.60 from that at 222 cm⁻¹ (60% O, 23% Co and 17% Nb) and 1.98 from that at 155 cm⁻¹ (44% Co, 35% Nb and 21% O). The lowest vibration that adds 0.1 or more is at 96 cm⁻¹ (47% Co, 29% Nb and 24% O), and adds 0.13. The polar vibrations' mean frequency, weighted by what each adds and taken over inverse squares, is 207 cm⁻¹.", "Optical vibrations at Γ, without the longitudinal shift, run from 67 to 798 cm⁻¹, and number 105. The lowest one's kinetic energy is 76% Nb and 23% O, and the highest one's 88% O and 12% Nb. With the field that a long polar wave brings, the polar vibrations reach 782 cm⁻¹ at most, so the highest frequency is still the 798 of one that isn't polar."], "on_the_method": {"caveats": ["In PBE, whose gaps are usually too narrow, the least direct gap is only 0.37 eV, so the index and the figures that follow from it may be too large."]}}, "run_times": {"this_calculation": ["Our DFT code, PBE DFPT Γ-point phonons, permittivity and Born charges with their ground state (36 atoms, 100 k-points, 400-point k-mesh for the field's response in a reduced basis, spin-polarised): 88 min on 32 vCPUs (Intel Xeon)."]}}